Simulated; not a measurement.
{"step": "Ni(CH2CHCH2)2* → Ni(CH2CHCH2)(CH2CHCH)* + H*", "face": "NiSi(010)", "about": "Part of a network of reactions for the thermal atomic layer deposition of NiSi on itself. The slab was cut from the crystal at rev-vdW-DF2's lattice (a = 5.156, b = 3.364, c = 5.600 Å), and is 6.7 Å thick, with its lowest 40% of atoms held and Ni and Si outermost. In rev-vdW-DF2 its surface energy is 16% above that of the lowest face that was tried, (111), at chemical potentials midway between those of the film's equilibria with its two neighbouring solids. In rev-vdW-DF2's tests of this slab with Cl, CO and an adatom, a finer k-mesh than the energies' moved an energy of adsorption by up to 0.01 eV (0.9%), a wider cell (where the site was the same) by 0.05 eV (3.9%), and more held layers by 0.03 eV (2.3%), where the percentages are of those energies' mean size. Large adsorbates in the wide cell also shift the top atoms sideways, by up to 0.5 Å, which those tests don't cover. ", "method": "Plane-wave PAW DFT in our DFT code. rev-vdW-DF2 made the structures and vibrations, from starts that learned potentials proposed, and r²SCAN+rVV10, optB88-vdW and RPBE are single points on those structures. optB88-vdW is close kin to rev-vdW-DF2, so their agreement shows little, and RPBE has no dispersion, so it binds large fragments too weakly. A star marks what is adsorbed. Each fragment is alone in its cell on a clean face, where a film that grows is crowded and rough. Energies are electronic, with no zero-point energy unless they say so. The slab is Ni40Si40, with its lowest 32 atoms held, in a cell of 1.16 nm² by 22.5 Å, with a dipole correction. Its k-mesh is 2×2 shifted for structures and 3×3 shifted for energies, which are extrapolated from a Gaussian smearing of 0.2 eV. Each energy had a search for lower electronic states. rev-vdW-DF2's also tested for a magnet, and the other methods have spin only where it found one. Wavenumbers are with the slab held still, so by the reduced mass the stretch of a bond to one of its atoms is too low, by up to about half where that atom is much the lighter. Reactants and products are each at their lowest found, and apart, from runs that aren't among those timed here. For a metal complex that any cycle doses, a whole silane, H2, O2, O3 and N2O, that is only among the forms in which it lands from the gas. Free molecules and solids were relaxed in rev-vdW-DF2 too, in cells and meshes of their own, and each method has one cutoff for them and the slab. Atoms count as bonded within 1.22 times the sum of their covalent radii plus 0.1 Å, and hollows of different stacking aren't told apart.", "search": "The learned potential PET-MAD began 18 scans and 40 guesses with the bonds half made, and refined the lowest, which it also tried at 24 other places. Another learned potential climbed from 32 copies of the lowest tops. DFT tried 4 of the lowest paths, and a lower one may exist. Moves between sites and conformers are taken to be faster than the step. One calculator jumped between all these structures, which is the likely cause of any warning on its trajectory's energy.", "known_errors": ["Against 15 barriers of small molecules on Ru, Rh, Ir and NiAl, derived from measurements (three are those of functionals that match molecular beams, one of them RPBE), the mean absolute error was 0.41 eV (46% of the mean size) in rev-vdW-DF2, 0.50 (55%) in r²SCAN+rVV10, 0.35 (39%) in optB88-vdW and 0.16 (18%) in RPBE. On average rev-vdW-DF2 put the 7 from the gas 0.56 eV (77%) too low, the 5 splittings on the surface 0.29 eV (31%) too low and the 3 recombinations 0.28 eV (22%) too high. In rev-vdW-DF2, 29 differences between them of over 0.2 eV (0.87 on average) were 58% off, and 86% had the right sign. So rev-vdW-DF2 missed our pass mark (0.2 eV and 25%, with differences under 50% off and 85% right in sign). RPBE met it. Trends between faces are barely tested. No measured case had a halogen, a precursor or a large ligand, or was on Mo or a silicide.", "In all 26 whole reactions that were checked against tabulated enthalpies (of metal halides, carbonyls and RuO₄), all four methods put the way from the gaseous precursor to the film too far uphill, by a mean 1.6 to 1.9 eV a molecule (47% to 57% of the mean size). Their spread doesn't show this error, and how it's shared among the steps is unknown.", "A random 162 steps were searched again on PET-MAD alone, about three times as hard and from another seed. In rev-vdW-DF2 its top was over 0.1 eV lower (about 14% of a typical barrier) in 24, and that much higher in 11. Only 10 of the lower ones were converged saddles that lead to the products, and those were at most 0.5 eV lower.", "As a test of the program alone, VASP made r²SCAN+rVV10 single points on the same structures for 1099 steps of smaller fragments without spin. Its barriers differed from our DFT code's by a mean 0.004 eV (0.6% of their mean size), and by at most 0.03."], "outcome": "The top is a saddle that was converged on DFT's forces, with a negative curvature along its mode. DFT relaxations from its two sides gave the structures before and after it. Those could stop at 0.05 eV/Å, so either may be a shelf and no true minimum.", "top_above_the_reactants_eV": {"rev-vdW-DF2": 1.05, "r²SCAN+rVV10": 1.15, "optB88-vdW": 1.06, "RPBE": 1.08, "range": "0.10 eV, 9% of their mean size (0.10 eV without RPBE)"}, "top_above_the_free_molecule_eV": {"rev-vdW-DF2": -2.38, "r²SCAN+rVV10": -2.85, "optB88-vdW": -2.3, "RPBE": -0.6, "range": "2.25 eV, 111% of their mean size (0.55 eV without RPBE)", "signs": "agree"}, "reaction_energy_eV": {"rev-vdW-DF2": -0.02, "r²SCAN+rVV10": -0.04, "optB88-vdW": -0.11, "RPBE": -0.04, "range": "0.09 eV, of values near zero (0.09 eV without RPBE)", "signs": "too near zero to tell"}, "rates": {"about": "By transition-state theory, at kT/h over the highest in free energy of the top and the two sides, with no tunnelling, diffusion or count of equivalent paths. Where two fragments meet, a constant is per site, and is to be multiplied by both coverages. The adsorbate's atoms vibrate harmonically on a rigid slab, with imaginary modes and those under 50 cm⁻¹ raised to that, which understates the entropy of what is loosely bound.", "°C": [200, 300, 400], "forward": {"rev-vdW-DF2_zero_point_change_to_the_top_eV": -0.17, "rev-vdW-DF2_prefactor_over_the_top_at_300_°C_per_s": "1.6e+13", "log10_rate_constant_per_s": {"rev-vdW-DF2": [3.7, 5.4, 6.7], "r²SCAN+rVV10": [2.7, 4.6, 6.0], "optB88-vdW": [3.7, 5.4, 6.7], "RPBE": [3.4, 5.2, 6.4], "range": [1.0, 0.8, 0.7], "range_without_RPBE": [1.0, 0.8, 0.7]}}, "backward": {"rev-vdW-DF2_zero_point_change_to_the_top_eV": -0.08, "rev-vdW-DF2_prefactor_over_the_top_at_300_°C_per_s": "3.8e+12", "log10_rate_constant_per_s": {"rev-vdW-DF2": [2.0, 3.9, 5.2], "r²SCAN+rVV10": [0.8, 2.9, 4.3], "optB88-vdW": [1.0, 3.1, 4.5], "RPBE": [1.5, 3.4, 4.8], "range": [1.2, 1.0, 0.9], "range_without_RPBE": [1.2, 1.0, 0.9]}}, "from_the_gas": {"about": "Of an ideal gas that is trapped at every collision, and then either leaves or takes this step, on 15 sites a nm².", "collisions_per_site_and_s_at_10_Pa": [6800.0, 6200.0, 5700.0], "log10_chance_per_collision": {"rev-vdW-DF2": [0.0, 0.0, 0.0], "r²SCAN+rVV10": [0.0, 0.0, 0.0], "optB88-vdW": [0.0, 0.0, 0.0], "RPBE": [0.0, -0.1, -0.5], "range": [0.0, 0.1, 0.5], "range_without_RPBE": [0.0, 0.0, 0.0]}}}, "in_rev-vdW-DF2": {"apart": {"Ni(CH2CHCH2)2*": "Ni to 2 Ni and 2 Si; C to 1 Si (×3)", "Ni(CH2CHCH2)(CH2CHCH)*": "Ni to 2 Ni and 1 Si; C to 1 Si (×3)", "H*": "H to 1 Si"}, "along_the_path": {"before": {"eV_against_the_top_on_the_structures_mesh": -0.45, "parting_C10–H12_Å": 1.11, "bonded": "Ni to 2 Ni and 2 Si; C to 1 Si (×2)"}, "top": {"eV_against_the_top_on_the_structures_mesh": 0.0, "parting_C10–H12_Å": 1.51, "bonded": "Ni to 1 Ni and 2 Si; C to 1 Si (×2); H to 1 Si"}, "after": {"eV_against_the_top_on_the_structures_mesh": -0.73, "parting_C10–H12_Å": 3.02, "bonded": "Ni to 1 Ni and 2 Si; C to 1 Si (×2); H to 1 Si"}}, "at_the_top": {"bonds_to_the_slab_Å": {"Ni1–Si(s)": [2.22, 2.38], "Ni1–Ni(s)": [2.57], "C7–Si(s)": [1.93], "C10–Si(s)": [1.92], "H12–Si(s)": [1.71]}, "own_bonds_Å": {"Ni1–C2": 2.08, "Ni1–C5": 2.1, "C2–C5": 1.4, "C5–C7": 1.51, "Ni1–C13": 2.11, "C10–C13": 1.43, "Ni1–C15": 2.05, "C13–C15": 1.42}, "bader_charge_e": -1.67, "bader_charges_e": {"Ni1": 0.09, "C2": -0.16, "C5": -0.08, "C7": -0.62, "C10": -0.66, "C13": -0.07, "C15": -0.17}, "work_function_eV": {"clean": 5.01, "with_it": 4.21}, "d_band_centre_of_the_bonded_atoms_when_clean_eV": -1.77, "largest_move_of_a_slab_atom_Å": 0.23, "wavenumbers_cm-1": "1049i 91 105 131 145 158 170 195 236 250 327 366 396 404 418 468 537 564 679 705 741 750 854 863 867 888 921 927 974 1026 1037 1090 1142 1166 1184 1225 1257 1351 1366 1369 1426 1468 2763 2879 2941 2989 2993 3004 3015 3059 3083", "structure_Å": "Ni1 0.00 0.00 1.42; C2 1.37 1.05 2.58; H3 1.58 0.34 3.38; H4 2.26 1.48 2.09; C5 0.17 1.76 2.55; H6 -0.57 1.55 3.33; C7 0.00 3.11 1.89; H8 0.55 3.86 2.48; H9 -1.07 3.41 1.89; C10 0.22 -2.43 1.84; H11 1.09 -2.89 2.34; H12 -0.59 -3.63 1.41; C13 -0.57 -1.59 2.68; H14 -0.34 -1.54 3.75; C15 -1.69 -0.89 2.17; H16 -2.28 -1.40 1.37; H17 -2.32 -0.32 2.85; Si(s) 0.67 -1.83 0.07; Si(s) -1.60 0.79 0.09; Ni(s) 2.14 -0.04 0.00; Si(s) 0.64 3.34 0.09; Si(s) -1.47 -4.28 0.09"}}, "run_times": ["a search for a fragment's poses with the learned potential PET-MAD (97 atoms): 1,145 s on 16 vCPUs (AMD EPYC).", "a search for a step's saddles with the learned potential PET-MAD (97 atoms): 856 s on 16 vCPUs (Intel Xeon).", "rev-vdW-DF2 search for a saddle and its ends in our DFT code, with the learned potential PET-MAD choosing the steps, 2 runs (97 atoms): 706 to 1,011 s each on 16 vCPUs (AMD EPYC, Intel Xeon).", "rev-vdW-DF2 relaxation of a slab in our DFT code (80 atoms): 40 s on 16 vCPUs (Intel Xeon).", "rev-vdW-DF2 single point on a slab in our DFT code, with a search for lower electronic states, 3 runs (80 to 97 atoms): 25 to 1,120 s each on 16 vCPUs (AMD EPYC, Intel Xeon).", "r²SCAN+rVV10 single point on a slab in our DFT code, with a search for lower electronic states, 2 runs (80 to 97 atoms): 186 to 243 s each on 16 vCPUs (AMD EPYC, Intel Xeon).", "optB88-vdW single point on a slab in our DFT code, with a search for lower electronic states, 2 runs (80 to 97 atoms): 48 to 106 s each on 16 vCPUs (Intel Xeon).", "RPBE single point on a slab in our DFT code, with a search for lower electronic states, 2 runs (80 to 97 atoms): 28 to 103 s each on 16 vCPUs (AMD EPYC, Intel Xeon).", "searches for saddles and their ends with a learned potential, and not DFT (97 atoms): 13 s on one shared H100.", "rev-vdW-DF2 force constants of an adsorbate by finite differences in our DFT code, 3 runs (97 atoms): 414 to 1,329 s each on 16 vCPUs (AMD EPYC, Intel Xeon)."]}